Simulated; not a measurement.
{"subject": "A step of wet etching: the In–O bond of InCl₂(H₂O)–OIn(OH)₂(H₂O), attacked in water by HCl, with 3 further water molecules", "context": "The cluster is a free molecule that stands for one site of In₂O₃, with no lattice to hold it. A metal starts with at most four neighbours here, fewer than it has in many solids, and so may react far more easily than its film. Its levels include its uptake of water, which is taken to be fast, so they aren't like for like with a nonmetal's. It can take up only the case's own few waters, which it shares with any second metal, so it may still have too few. The etchant is met in hydrochloric acid and the SC-2 clean. Clusters and etchants are crossed systematically, so this needn't be a workable etch, and one step's rate isn't a film's etch rate.", "cluster_smiles": "[OH][In]([OH])(<-[OH2])[O:2][In:1](<-[OH2])([Cl])[Cl]", "etchant_smiles": "[ClH:3]", "numbered_atoms": "1 is the centre, 2 leaves it, and 3 or an atom like it attacks. Protons on N, O, S and halogens are free to move, so the names are of the starting forms.", "total_charge": 0, "method": {"search": "A learned potential (OrbMol-v2), with a correction for the solvent that we fitted to DFT, searched at random for the complexes, intermediates and saddles, with protons passing directly or by way of the other molecules. It kept only paths on which the named etchant breaks the named bond, though a water may bind the centre too, and which leave the cluster's other bonds whole. So an attack by another of the molecules, on another bond or on a capping group may be faster. It also left out structures with a further bridge to a metal, which can be much lower. Most of that search ran on a quicker network that we taught to copy the potential, which then refined the lowest. A second search tried more of the waters on each metal, and other ways of sharing them and their protons, at the minima and saddles of the likelier paths, and a third did so again at those that then seemed to decide the barrier. DFT converged those that seemed clearly lower, and ωB97M-V chose among them. B3LYP-D4 binds each of a metal's ligands about 10 kJ/mol more weakly than ωB97M-V. That, and its liking for H₃O⁺, were then allowed for in choosing those forms, the paths and the side wells. All structures are closed shells, so no path by way of radicals, or of the solid's own electrons and holes, was searched.", "structures_and_vibrations": "B3LYP-D4 in PySCF, in a C-PCM continuum of water with SMD's radii (but at least 2 Å for metals), then converged the lowest candidates, followed each saddle downhill to both its ends by relaxations in short steps, and gave the vibrations, by differences of its forces. Its basis is def2-SVP on H to F, and def2-TZVP on heavier atoms without the main groups' f functions, with diffuse functions on N, chalcogens and halogens. Every structure, vibration and energy here is from DFT or beyond. ", "energies": "Final energies are single points by PySCF, in the def2-TZVPD basis with density fitting, in SMD's continuum of water at 25 °C, with SMD18's radii for Br and I and at least 2 Å for each metal. Elements past Kr have def2's scalar-relativistic core potentials, and there is no other relativity, no spin–orbit coupling and no counterpoise correction. The second continuum is C-PCM, with 1.2 times the van der Waals radii (1.32 Å for H, and at least 2.4 Å for metals) and no surface tensions. The values in a vacuum are on the same structures. There most ions with two or more negative charges don't bind their last electrons, which only the basis holds in. CCSD(T) is a composite estimate of its basis limit in a vacuum, with ωB97M-V's solvation energy added: Hartree–Fock in quadruple zeta, MP2's correlation extrapolated from triple and quadruple zeta (both by PySCF), and Psi4's DLPNO-CCSD(T) less its local MP2 in triple zeta, with its normal cut-offs, but for a tight one on pairs and looser ones on triples. The bases are jun-cc-pV(n+d)Z for H, B to F and Al to Cl, cc-pwCVnZ for the d block, and aug-cc-pwCVnZ less its highest diffuse shell for the heavier p block, with core potentials from Cu on. The d block's outer cores and the heavier p block's d shells are correlated, and other cores are frozen. On 14 small reactions of ours, the local approximation was 0.014 eV (0.6% of their mean size) from canonical CCSD(T) on average, and at most 0.04 eV (3%), and bound every complex a little too weakly.", "charges_and_bond_orders": "Charges, Wiberg's bond orders (both in intrinsic atomic orbitals) and frontier levels are ωB97M-V's in SMD. Atoms are numbered by their lines in that point's own structure, and angles are in degrees.", "free_energies": "A free energy adds to each method's energy the zero-point and thermal terms of a rigid rotor and harmonic oscillator, with Grimme's free-rotor entropy for soft modes, at 1 mol/L. Each state is the lowest arrangement that was found for it, with no symmetry number or entropy of conformers, so values are for one bond. Changes of conformer and of hydrogen bonds, the moves of protons away from an intermediate's centre or within the reactants' and products' complexes, and a metal's uptake of water are all taken to be fast.", "barriers_and_rates": "The barrier is the largest rise in free energy along the path, from the separate reactants, their complex, or any intermediate that is reached before that rise's top. B3LYP-D4, with estimated thermal terms, judges which minima off the path are so reached. But where such a minimum seemed deep enough to raise the barrier, and its way in lay within about 30 kJ/mol of that top, ωB97M-V at 25 °C settles it for all methods. Every method's barrier is along the path that is lowest by ωB97M-V, which needn't be its own lowest. Rates are Eyring's, with no tunnelling or recrossing. The continuum is that of pure water at 25 °C at every temperature, which is a rough stand-in for a hot or concentrated bath, and its own entropy is counted in the energy. Bringing molecules together costs a gas's entropy here, so a barrier from the separate reactants probably grows too fast with temperature, by roughly 15 kJ/mol in 100 K, and these rates give no reliable activation energy."}, "known_errors": "These calculations missed their check against measurements, in every method. On 31 measured rates of molecules in water, ωB97M-V's barriers are 13 kJ/mol (17%) off on average, which is over a hundredfold in rate. It orders 49 of 53 clearly different pairs of molecules' rates rightly, but its differences are about as far off as the measured ones are large. Against 19 etch rates of Si, Ge and their compounds, each taken as one site's barrier, it's 27 kJ/mol (30%) off, and orders only 16 of 21 clear pairs rightly, so it doesn't predict selectivities. Its 22 activation energies are 30 kJ/mol (51%) too low on average. No molecule tested an oxidation, fluoride's attack on Si, or any bond of Si or Ge but Si–O, and nothing tested HfO₂, ZrO₂, a low-k film or any III–V compound but AlN. For metals, ωB97M-V's barriers are 15 kJ/mol (29%) too low on average for eight exchanges on dissolved Al and Ga. Against nine etch rates of metals' oxides they are 44 (54%) too low, and order only 8 of 14 clear pairs rightly. In our own tests, three new searches in place of the one, with an earlier and less thorough way of following them up, moved 102 barriers by 4 kJ/mol (6%) on average, 13 of them by over 10, and by at most 26. Converging and vibrating the structures again in a triple-zeta basis on every atom moved 21 smaller cases' barriers by 1.2 kJ/mol (1.4%) on average, and by at most 4. The forces leave out the grid's response. Adding it, on a finer grid, moved 34 structures' free energies by 0.3 kJ/mol on average (0.4% of a typical barrier), and by at most 3.", "separate_reactants": {"about": "The zero of every level is the cluster alone at 1 mol/L, and the etchant together with its waters at 1 mol/L, each in the continuum. That leaves out the coming together of Cl⁻ and H₃O⁺ from a dilute bath, whose free energy is +22 kJ/mol by ωB97M-V at 1 mol/L, from three waters round each. The cluster's form has OH(In) and OH(In)(In) in place of the named form's O(In)(In) and OH₂(In), since none was found that is clearly lower by ωB97M-V. Its metal has taken up no more water there, so the other levels include any that it then binds.", "cluster": {"centre": "In6", "centre's_charge": 1.39, "centre's_neighbours": [{"atoms": "In6–O5", "group": "OH(In), which leaves", "length_ang": 2.118, "bond_order": 0.41, "charge": -0.9, "hydrogen_bonds_accepted": 0}, {"atoms": "In6–O7", "group": "OH", "length_ang": 2.068, "bond_order": 0.52, "charge": -0.9, "hydrogen_bonds_accepted": 1, "angle_from_the_leaving_atom": 98}, {"atoms": "In6–Cl8", "group": "Cl", "length_ang": 2.393, "bond_order": 0.75, "charge": -0.5, "hydrogen_bonds_accepted": 0, "angle_from_the_leaving_atom": 107}, {"atoms": "In6–Cl9", "group": "Cl", "length_ang": 2.396, "bond_order": 0.74, "charge": -0.5, "hydrogen_bonds_accepted": 0, "angle_from_the_leaving_atom": 109}], "highest_filled_eV": -10.834, "lowest_empty_eV": -0.277, "imaginary_modes_counted_as_real_per_cm": ["16i"]}, "etchant_with_its_waters": {"molecules": "Cl⁻ + H₃O⁺ + 2 H₂O", "highest_filled_eV": -9.665}}, "mechanism": "binding first: the metal takes a new group, beside its waters or in place of one, and the bond breaks afterwards", "lowest_path_found": [{"point": "the reactants' complex", "molecules": "In₂H₁₃O₈Cl₂⁺ + Cl⁻", "free_energy_at_25_C_kJ_per_mol": {"ωB97M-V": -83.6, "PBE0-D3(BJ)": -59.3, "r²SCAN-D4": -78.6, "LC-ωPBE-D3(BJ)": -69.0, "ωB97M-V in C-PCM": -104.6}, "energy_without_thermal_terms_by_ωB97M-V_kJ_per_mol": -162.4, "centre": "In6", "centre's_charge": 1.33, "centre's_neighbours": [{"atoms": "In6–O5", "group": "OH(In), which leaves", "length_ang": 2.182, "bond_order": 0.35, "charge": -0.9, "hydrogen_bonds_accepted": 0}, {"atoms": "In6–O1", "group": "OH₂", "length_ang": 2.305, "bond_order": 0.26, "charge": -0.72, "hydrogen_bonds_accepted": 1, "angle_from_the_leaving_atom": 87}, {"atoms": "In6–Cl8", "group": "Cl", "length_ang": 2.466, "bond_order": 0.65, "charge": -0.56, "hydrogen_bonds_accepted": 0, "angle_from_the_leaving_atom": 89}, {"atoms": "In6–Cl9", "group": "Cl", "length_ang": 2.456, "bond_order": 0.67, "charge": -0.55, "hydrogen_bonds_accepted": 0, "angle_from_the_leaving_atom": 173}, {"atoms": "In6–O12", "group": "OH₂", "length_ang": 2.287, "bond_order": 0.27, "charge": -0.72, "hydrogen_bonds_accepted": 0, "angle_from_the_leaving_atom": 84}, {"atoms": "In6–O13", "group": "OH₂", "length_ang": 2.271, "bond_order": 0.28, "charge": -0.75, "hydrogen_bonds_accepted": 0, "angle_from_the_leaving_atom": 84}]}, {"point": "saddle 1", "what": "Between the two ends of its descents, In6–Cl10 forms.", "unstable_mode_per_cm": "69i", "that_mode_mostly_changes": ["In6–Cl10"], "free_energy_at_25_C_kJ_per_mol": {"ωB97M-V": -76.8, "PBE0-D3(BJ)": -47.3, "r²SCAN-D4": -72.3, "LC-ωPBE-D3(BJ)": -58.9, "ωB97M-V in C-PCM": -108.0}, "energy_without_thermal_terms_by_ωB97M-V_kJ_per_mol": -152.1, "centre": "In6", "centre's_charge": 1.27, "centre's_neighbours": [{"atoms": "In6–O5", "group": "OH(In), which leaves", "length_ang": 2.152, "bond_order": 0.37, "charge": -0.89, "hydrogen_bonds_accepted": 0}, {"atoms": "In6–Cl8", "group": "Cl", "length_ang": 2.461, "bond_order": 0.64, "charge": -0.57, "hydrogen_bonds_accepted": 0, "angle_from_the_leaving_atom": 96}, {"atoms": "In6–Cl9", "group": "Cl", "length_ang": 2.455, "bond_order": 0.67, "charge": -0.54, "hydrogen_bonds_accepted": 0, "angle_from_the_leaving_atom": 161}, {"atoms": "In6–Cl10", "group": "Cl", "length_ang": 3.146, "bond_order": 0.21, "charge": -0.67, "hydrogen_bonds_accepted": 3, "angle_from_the_leaving_atom": 77}, {"atoms": "In6–O12", "group": "OH₂", "length_ang": 2.33, "bond_order": 0.24, "charge": -0.72, "hydrogen_bonds_accepted": 0, "angle_from_the_leaving_atom": 82}, {"atoms": "In6–O13", "group": "OH", "length_ang": 2.133, "bond_order": 0.43, "charge": -0.89, "hydrogen_bonds_accepted": 2, "angle_from_the_leaving_atom": 86}]}, {"point": "intermediate 1", "what": "an intermediate with the bond whole, and a new group other than water on the metal", "molecules": "In₂H₁₃O₈Cl₃", "free_energy_at_25_C_kJ_per_mol": {"ωB97M-V": -109.3, "PBE0-D3(BJ)": -78.0, "r²SCAN-D4": -103.8, "LC-ωPBE-D3(BJ)": -93.2, "ωB97M-V in C-PCM": -148.3}, "energy_without_thermal_terms_by_ωB97M-V_kJ_per_mol": -172.5, "centre": "In6", "centre's_charge": 1.21, "centre's_neighbours": [{"atoms": "In6–O5", "group": "OH(In), which leaves", "length_ang": 2.186, "bond_order": 0.34, "charge": -0.9, "hydrogen_bonds_accepted": 0}, {"atoms": "In6–O7", "group": "OH₂", "length_ang": 2.304, "bond_order": 0.25, "charge": -0.76, "hydrogen_bonds_accepted": 0, "angle_from_the_leaving_atom": 87}, {"atoms": "In6–Cl8", "group": "Cl", "length_ang": 2.509, "bond_order": 0.59, "charge": -0.59, "hydrogen_bonds_accepted": 0, "angle_from_the_leaving_atom": 91}, {"atoms": "In6–Cl9", "group": "Cl", "length_ang": 2.515, "bond_order": 0.58, "charge": -0.6, "hydrogen_bonds_accepted": 0, "angle_from_the_leaving_atom": 90}, {"atoms": "In6–Cl10", "group": "Cl", "length_ang": 2.504, "bond_order": 0.6, "charge": -0.59, "hydrogen_bonds_accepted": 0, "angle_from_the_leaving_atom": 169}, {"atoms": "In6–O12", "group": "OH₂", "length_ang": 2.274, "bond_order": 0.27, "charge": -0.76, "hydrogen_bonds_accepted": 0, "angle_from_the_leaving_atom": 83}]}, {"point": "saddle 2", "what": "Between the two ends of its descents, In6–O5 breaks.", "unstable_mode_per_cm": "79i", "that_mode_mostly_changes": ["O5–In6"], "free_energy_at_25_C_kJ_per_mol": {"ωB97M-V": -67.0, "PBE0-D3(BJ)": -44.9, "r²SCAN-D4": -66.3, "LC-ωPBE-D3(BJ)": -54.2, "ωB97M-V in C-PCM": -99.5}, "energy_without_thermal_terms_by_ωB97M-V_kJ_per_mol": -124.8, "centre": "In6", "centre's_charge": 1.21, "centre's_neighbours": [{"atoms": "In6–O5", "group": "OH(In), which leaves", "length_ang": 3.097, "bond_order": 0.06, "charge": -0.91, "hydrogen_bonds_accepted": 1}, {"atoms": "In6–O7", "group": "OH", "length_ang": 2.111, "bond_order": 0.46, "charge": -0.91, "hydrogen_bonds_accepted": 1, "angle_from_the_leaving_atom": 82}, {"atoms": "In6–Cl8", "group": "Cl", "length_ang": 2.461, "bond_order": 0.64, "charge": -0.55, "hydrogen_bonds_accepted": 0, "angle_from_the_leaving_atom": 73}, {"atoms": "In6–Cl9", "group": "Cl", "length_ang": 2.528, "bond_order": 0.55, "charge": -0.55, "hydrogen_bonds_accepted": 1, "angle_from_the_leaving_atom": 98}, {"atoms": "In6–Cl10", "group": "Cl", "length_ang": 2.445, "bond_order": 0.67, "charge": -0.55, "hydrogen_bonds_accepted": 0, "angle_from_the_leaving_atom": 155}, {"atoms": "In6–O12", "group": "OH₂", "length_ang": 2.295, "bond_order": 0.26, "charge": -0.76, "hydrogen_bonds_accepted": 0, "angle_from_the_leaving_atom": 54}]}, {"point": "the products' complex", "molecules": "InH₆O₃Cl₃ + InH₇O₅", "free_energy_at_25_C_kJ_per_mol": {"ωB97M-V": -74.6, "PBE0-D3(BJ)": -53.1, "r²SCAN-D4": -71.0, "LC-ωPBE-D3(BJ)": -62.6, "ωB97M-V in C-PCM": -102.2}, "energy_without_thermal_terms_by_ωB97M-V_kJ_per_mol": -145.1, "centre": "In6", "centre's_charge": 1.21, "centre's_neighbours": [{"atoms": "In6–O5", "group": "OH₂(In), which leaves", "length_ang": 4.453, "bond_order": 0, "charge": -0.72, "hydrogen_bonds_accepted": 0}, {"atoms": "In6–O4", "group": "OH₂", "length_ang": 2.245, "bond_order": 0.29, "charge": -0.76, "hydrogen_bonds_accepted": 0}, {"atoms": "In6–O7", "group": "OH₂", "length_ang": 2.291, "bond_order": 0.26, "charge": -0.74, "hydrogen_bonds_accepted": 0}, {"atoms": "In6–Cl8", "group": "Cl", "length_ang": 2.487, "bond_order": 0.62, "charge": -0.58, "hydrogen_bonds_accepted": 0}, {"atoms": "In6–Cl9", "group": "Cl", "length_ang": 2.484, "bond_order": 0.62, "charge": -0.58, "hydrogen_bonds_accepted": 0}, {"atoms": "In6–Cl10", "group": "Cl", "length_ang": 2.48, "bond_order": 0.63, "charge": -0.57, "hydrogen_bonds_accepted": 0}, {"atoms": "In6–O13", "group": "OH₂", "length_ang": 2.337, "bond_order": 0.23, "charge": -0.72, "hydrogen_bonds_accepted": 1}], "imaginary_modes_counted_as_real_per_cm": ["52i"]}], "barrier": {"at_25_C_kJ_per_mol": {"ωB97M-V": 42.3, "PBE0-D3(BJ)": 33.1, "r²SCAN-D4": 37.6, "LC-ωPBE-D3(BJ)": 39.0, "ωB97M-V in C-PCM": 48.8}, "range_over_the_methods_kJ_per_mol": 15.7, "that_range_as_percent_of_ωB97M-V's_barrier": 37, "by_ωB97M-V_it_runs": "from intermediate 1 to saddle 2", "its_parts_by_ωB97M-V_kJ_per_mol": {"energy_in_a_vacuum": -40.6, "the_continuum": 88.3, "zero_point_energy": -4.5, "thermal_enthalpy": -0.5, "minus_T_times_entropy": -0.4}, "the_same_rise_by_the_structures'_B3LYP-D4_kJ_per_mol": 37.1}, "rates": [{"celsius": 25, "barrier_by_ωB97M-V_kJ_per_mol": 42.3, "log10_of_the_rate_per_second_with_1_mol_per_L_of_etchant_with_its_parts_together": {"ωB97M-V": 5.4, "PBE0-D3(BJ)": 7.0, "r²SCAN-D4": 6.2, "LC-ωPBE-D3(BJ)": 6.0, "ωB97M-V in C-PCM": 4.2}}, {"celsius": 80, "barrier_by_ωB97M-V_kJ_per_mol": 42.7, "log10_of_the_rate_per_second_with_1_mol_per_L_of_etchant_with_its_parts_together": {"ωB97M-V": 6.6, "PBE0-D3(BJ)": 7.9, "r²SCAN-D4": 7.3, "LC-ωPBE-D3(BJ)": 7.0, "ωB97M-V in C-PCM": 5.6}}], "another_path": {"mechanism": "binding first: the metal takes a new group, beside its waters or in place of one, and the bond breaks afterwards", "points": ["the reactants' complex", "saddle 1", "intermediate 1", {"point": "saddle 3", "what": "Between the two ends of its descents, H23 moves from O3 to O13 and H26 moves from O13 to O5.", "unstable_mode_per_cm": "560i", "that_mode_mostly_changes": ["O5–H26", "O13–H26"], "free_energy_at_25_C_kJ_per_mol": {"ωB97M-V": -56.4, "PBE0-D3(BJ)": -42.8, "r²SCAN-D4": -65.2, "LC-ωPBE-D3(BJ)": -48.8, "ωB97M-V in C-PCM": -85.2}, "energy_without_thermal_terms_by_ωB97M-V_kJ_per_mol": -120.9, "centre": "In6", "centre's_charge": 1.21, "centre's_neighbours": [{"atoms": "In6–O5", "group": "OH(In), which leaves", "length_ang": 2.271, "bond_order": 0.27, "charge": -0.8, "hydrogen_bonds_accepted": 1}, {"atoms": "In6–O1", "group": "OH₂", "length_ang": 2.285, "bond_order": 0.26, "charge": -0.75, "hydrogen_bonds_accepted": 0, "angle_from_the_leaving_atom": 84}, {"atoms": "In6–Cl8", "group": "Cl", "length_ang": 2.502, "bond_order": 0.59, "charge": -0.58, "hydrogen_bonds_accepted": 0, "angle_from_the_leaving_atom": 84}, {"atoms": "In6–Cl9", "group": "Cl", "length_ang": 2.496, "bond_order": 0.6, "charge": -0.58, "hydrogen_bonds_accepted": 0, "angle_from_the_leaving_atom": 89}, {"atoms": "In6–Cl10", "group": "Cl", "length_ang": 2.486, "bond_order": 0.62, "charge": -0.58, "hydrogen_bonds_accepted": 0, "angle_from_the_leaving_atom": 172}, {"atoms": "In6–O12", "group": "OH₂", "length_ang": 2.255, "bond_order": 0.28, "charge": -0.76, "hydrogen_bonds_accepted": 0, "angle_from_the_leaving_atom": 86}], "other_changing_bonds": [{"atoms": "O3–H23", "length_ang": 1.474, "bond_order": 0.23}, {"atoms": "O5–H26", "length_ang": 1.29, "bond_order": 0.35}, {"atoms": "O13–H23", "length_ang": 1.056, "bond_order": 0.61}, {"atoms": "O13–H26", "length_ang": 1.15, "bond_order": 0.48}]}, {"point": "intermediate 2", "what": "an intermediate with the bond whole, and a new group other than water on the metal", "molecules": "In₂H₁₃O₈Cl₃", "free_energy_at_25_C_kJ_per_mol": {"ωB97M-V": -71.6, "PBE0-D3(BJ)": -46.8, "r²SCAN-D4": -70.6, "LC-ωPBE-D3(BJ)": -58.0, "ωB97M-V in C-PCM": -100.6}, "energy_without_thermal_terms_by_ωB97M-V_kJ_per_mol": -130.2, "centre": "In6", "centre's_charge": 1.2, "centre's_neighbours": [{"atoms": "In6–O5", "group": "OH₂(In), which leaves", "length_ang": 2.629, "bond_order": 0.12, "charge": -0.67, "hydrogen_bonds_accepted": 0}, {"atoms": "In6–O7", "group": "OH", "length_ang": 2.126, "bond_order": 0.43, "charge": -0.91, "hydrogen_bonds_accepted": 1, "angle_from_the_leaving_atom": 85}, {"atoms": "In6–Cl8", "group": "Cl", "length_ang": 2.475, "bond_order": 0.64, "charge": -0.57, "hydrogen_bonds_accepted": 0, "angle_from_the_leaving_atom": 175}, {"atoms": "In6–Cl9", "group": "Cl", "length_ang": 2.505, "bond_order": 0.59, "charge": -0.58, "hydrogen_bonds_accepted": 0, "angle_from_the_leaving_atom": 78}, {"atoms": "In6–Cl10", "group": "Cl", "length_ang": 2.492, "bond_order": 0.6, "charge": -0.58, "hydrogen_bonds_accepted": 0, "angle_from_the_leaving_atom": 80}, {"atoms": "In6–O11", "group": "OH₂", "length_ang": 2.275, "bond_order": 0.27, "charge": -0.76, "hydrogen_bonds_accepted": 0, "angle_from_the_leaving_atom": 80}], "imaginary_modes_counted_as_real_per_cm": ["30i"]}, {"point": "saddle 4", "what": "Between the two ends of its descents, In6–O5 breaks.", "unstable_mode_per_cm": "76i", "that_mode_mostly_changes": ["O5–In6"], "free_energy_at_25_C_kJ_per_mol": {"ωB97M-V": -68.4, "PBE0-D3(BJ)": -46.7, "r²SCAN-D4": -69.0, "LC-ωPBE-D3(BJ)": -57.5, "ωB97M-V in C-PCM": -99.6}, "energy_without_thermal_terms_by_ωB97M-V_kJ_per_mol": -123.5, "centre": "In6", "centre's_charge": 1.21, "centre's_neighbours": [{"atoms": "In6–O5", "group": "OH₂(In), which leaves", "length_ang": 3.125, "bond_order": 0.05, "charge": -0.7, "hydrogen_bonds_accepted": 0}, {"atoms": "In6–O7", "group": "OH₂", "length_ang": 2.233, "bond_order": 0.3, "charge": -0.77, "hydrogen_bonds_accepted": 0, "angle_from_the_leaving_atom": 84}, {"atoms": "In6–Cl8", "group": "Cl", "length_ang": 2.475, "bond_order": 0.63, "charge": -0.56, "hydrogen_bonds_accepted": 0, "angle_from_the_leaving_atom": 82}, {"atoms": "In6–Cl9", "group": "Cl", "length_ang": 2.468, "bond_order": 0.62, "charge": -0.54, "hydrogen_bonds_accepted": 1, "angle_from_the_leaving_atom": 68}, {"atoms": "In6–Cl10", "group": "Cl", "length_ang": 2.434, "bond_order": 0.68, "charge": -0.54, "hydrogen_bonds_accepted": 0, "angle_from_the_leaving_atom": 176}, {"atoms": "In6–O12", "group": "OH₂", "length_ang": 2.187, "bond_order": 0.34, "charge": -0.78, "hydrogen_bonds_accepted": 0, "angle_from_the_leaving_atom": 76}]}, "the products' complex"], "barrier_at_25_C_kJ_per_mol": {"ωB97M-V": 53.0, "PBE0-D3(BJ)": 35.2, "r²SCAN-D4": 38.6, "LC-ωPBE-D3(BJ)": 44.4, "ωB97M-V in C-PCM": 63.1}}, "net_reaction": {"about": "That bond's reaction with the neutral reagent, between separate molecules in the continuum with no explicit water, each at 1 mol/L but for water, which is pure. The form of [OH][In]([OH])(<-[OH2])[O][In](<-[OH2])([Cl])[Cl] that is used has OH(In) and OH(In)(In) in place of the named form's O(In)(In) and OH₂(In), since none was found that is clearly lower by ωB97M-V. Against eight measured equilibria, ωB97M-V's net reactions are 28 kJ/mol (109%) too favourable for the four in which HF replaces a borate's OH, and 6 (47%) off on average for the rest.", "smiles": "Cl + [OH][In]([OH])(<-[OH2])[O][In](<-[OH2])([Cl])[Cl] >> [OH2]->[In]([Cl])([Cl])[Cl] + [OH][In]([OH])([OH])<-[OH2]", "free_energy_at_25_C_kJ_per_mol": {"ωB97M-V": -40.0, "PBE0-D3(BJ)": -38.8, "r²SCAN-D4": -35.1, "LC-ωPBE-D3(BJ)": -33.4, "CCSD(T)": -39.8, "ωB97M-V in C-PCM": -34.4}, "energy_without_thermal_terms_by_ωB97M-V_kJ_per_mol": -26.2}, "starts_in_the_search": 12343, "series": ["MCl₂(H₂O)–OM(OH)₂(H₂O), in which what changes is the element M", "InCl₂(H₂O)–OIn(OH)₂(H₂O) with each etchant"], "structures_ang": {"the separate cluster": ["O -0.999 3.155 0.331", "In 0.206 1.524 0.447", "O 2.016 1.496 1.379", "O 0.513 0.874 -1.607", "O -0.950 -0.185 0.965", "In -0.608 -2.135 0.211", "O -0.025 -1.596 -1.698", "Cl -2.702 -3.293 0.275", "Cl 1.088 -3.208 1.520", "H -0.567 3.906 0.769", "H 2.294 0.572 1.488", "H -0.043 1.347 -2.248", "H -1.247 -0.176 1.890", "H 0.311 -0.142 -1.712", "H 0.716 -2.138 -2.011"], "the reactants' complex": ["O 1.047 -1.032 1.946", "In 1.328 0.859 -0.944", "O 1.504 -1.197 -0.639", "O 2.592 2.174 -1.851", "O -0.370 1.142 0.275", "In -1.139 -0.365 1.652", "O -0.073 0.781 -2.729", "Cl -1.091 1.317 3.454", "Cl -2.055 -2.232 2.958", "Cl -2.910 -0.326 -2.251", "O 2.510 1.297 1.017", "O -3.167 0.267 0.804", "O -1.028 -1.720 -0.168", "H 1.399 -1.308 1.048", "H 2.158 -1.638 -1.200", "H 2.289 2.332 -2.759", "H 2.235 0.635 1.681", "H -0.984 0.414 -2.565", "H -3.192 0.134 -0.180", "H 1.188 -1.774 2.556", "H -1.604 -1.380 -0.895", "H 3.474 1.207 0.935", "H -0.089 -1.673 -0.514", "H -3.931 -0.220 1.156", "H 0.276 0.294 -3.495", "H -0.368 2.010 0.707"], "saddle 1": ["O 1.351 2.533 1.520", "In 0.992 1.223 -0.311", "O 2.535 -0.374 0.250", "O 0.443 -0.128 -2.061", "O -0.268 0.099 0.989", "In -1.873 -1.227 0.442", "O -0.971 2.253 -0.778", "Cl -3.556 -0.248 1.946", "Cl -3.079 -3.194 -0.398", "Cl 0.696 -2.817 -0.438", "O 2.282 2.479 -1.294", "O -0.954 -2.497 2.166", "O -2.055 -0.058 -1.333", "H 2.268 2.838 1.628", "H 3.323 -0.361 -0.320", "H 0.696 -1.047 -1.817", "H -0.564 -0.156 -2.019", "H -1.581 1.494 -1.042", "H -0.227 -2.970 1.709", "H 1.110 2.113 2.364", "H -2.846 -0.274 -1.848", "H 2.413 2.151 -2.196", "H 2.112 -1.260 0.108", "H -1.543 -3.187 2.516", "H -0.921 2.847 -1.545", "H 0.217 -0.233 1.760"], "intermediate 1": ["O 1.162 -1.521 -0.891", "In -0.355 -0.073 -1.045", "O 0.988 1.020 -2.555", "O -1.857 -1.002 0.100", "O 0.364 1.183 0.525", "In 0.917 0.573 2.549", "O 1.648 -1.408 1.629", "Cl -0.159 2.627 3.507", "Cl 3.219 1.521 2.192", "Cl 1.334 -0.525 4.761", "O -1.234 -0.916 -2.992", "O -1.086 -0.504 2.493", "O -1.720 1.674 -1.654", "H 0.834 -2.395 -1.151", "H 0.879 1.986 -2.553", "H -2.723 -0.598 -0.060", "H -1.057 -1.344 2.977", "H 2.596 -1.549 1.776", "H -2.522 1.400 -2.131", "H 1.005 1.836 0.204", "H -0.576 -1.013 -3.702", "H -1.620 -1.800 -2.872", "H 1.497 -1.491 0.618", "H -1.431 -0.726 1.548", "H -2.033 2.182 -0.886", "H 1.933 0.863 -2.389"], "saddle 2": ["O -0.618 -1.903 -0.267", "In -0.378 0.016 -1.355", "O -0.048 2.121 -2.287", "O -2.670 0.149 -1.640", "O -0.662 0.954 0.470", "In 1.102 -0.080 2.797", "O 0.680 -1.942 1.895", "Cl 1.028 2.373 2.982", "Cl 3.331 -0.048 1.605", "Cl 1.560 -0.752 5.103", "O -0.364 -0.806 -3.245", "O -1.189 0.062 2.796", "O 1.904 -0.095 -1.216", "H -0.358 -2.676 -0.792", "H -0.518 2.838 -1.829", "H -2.957 0.191 -2.568", "H -1.592 -0.821 2.766", "H -0.068 -1.937 0.619", "H 1.516 -2.405 1.732", "H -0.274 1.840 0.514", "H 0.526 -1.135 -3.442", "H -0.330 2.176 -3.216", "H 2.347 0.596 -1.736", "H -3.073 0.921 -1.207", "H 2.314 -0.055 -0.320", "H -1.208 0.417 1.843"], "the products' complex": ["O 0.755 -1.399 -1.463", "In -0.404 0.248 -1.957", "O -0.579 1.155 -3.780", "O 1.857 -1.142 0.829", "O 1.370 1.564 -1.278", "In 0.780 -0.422 2.663", "O -1.026 -1.148 1.455", "Cl -0.743 0.640 4.317", "Cl 2.940 0.532 3.433", "Cl 0.915 -2.674 3.694", "O -2.131 -1.149 -2.622", "O -1.423 0.818 -0.219", "O 0.511 1.493 1.350", "H 0.244 -2.220 -1.533", "H 0.030 1.908 -3.821", "H 1.372 -1.250 -0.074", "H -2.278 1.245 -0.377", "H 2.649 -0.613 0.645", "H -1.788 -1.361 2.017", "H 1.353 1.606 -0.294", "H -2.550 -1.619 -1.882", "H -2.855 -0.687 -3.079", "H 0.446 2.311 1.868", "H -1.335 -0.438 0.810", "H -0.345 1.407 0.818", "H 2.236 1.196 -1.518"], "saddle 3": ["O 1.952 -1.803 0.434", "In -0.478 0.111 -1.343", "O -1.347 1.995 -1.632", "O -1.771 -0.906 -0.075", "O 0.678 0.961 0.432", "In 1.493 -0.326 2.117", "O 1.311 -0.780 -1.876", "Cl 3.656 0.825 1.609", "Cl 0.555 1.298 3.763", "Cl 2.359 -2.007 3.730", "O -1.444 -0.602 -3.317", "O -0.500 -1.378 2.077", "O -0.771 2.884 0.630", "H -1.046 -1.207 1.219", "H -0.926 2.482 -2.357", "H 1.191 -1.406 -2.607", "H 1.734 -1.459 -0.497", "H -1.063 -1.109 2.820", "H -2.113 -1.712 -0.490", "H 1.491 1.352 0.066", "H -1.316 -1.548 -3.500", "H -2.404 -0.456 -3.357", "H -1.132 2.669 -0.339", "H 1.448 -2.627 0.536", "H -1.503 2.759 1.257", "H -0.053 1.989 0.701"], "intermediate 2": ["O 0.262 0.176 1.758", "In -1.361 0.107 0.467", "O -3.035 -0.183 -0.694", "O -2.643 1.073 2.119", "O 0.056 -0.858 -1.153", "In 2.495 0.052 -1.519", "O 1.681 1.931 -0.948", "Cl 4.854 0.772 -1.718", "Cl 2.851 -2.422 -1.680", "Cl 1.597 0.313 -3.829", "O 2.541 -0.320 0.725", "O -1.788 -2.030 1.257", "O -0.742 2.043 -0.391", "H 0.289 2.010 -0.652", "H -3.182 0.602 -1.243", "H -2.295 0.954 3.019", "H -3.558 0.745 2.145", "H 0.103 -0.368 2.544", "H 2.144 2.253 -0.159", "H -0.985 -2.533 1.474", "H 2.762 -1.245 0.920", "H 1.623 -0.145 1.160", "H -0.356 -0.804 -2.035", "H -2.281 -2.584 0.629", "H 0.197 -1.811 -1.000", "H -1.231 2.273 -1.197"], "saddle 4": ["O 0.814 -1.561 -0.576", "In -0.217 0.095 -1.344", "O -0.884 1.749 -2.401", "O -1.859 -0.264 -0.026", "O 0.859 1.417 0.216", "In 0.591 0.128 3.051", "O 0.467 -1.784 1.904", "Cl 0.445 2.501 3.740", "Cl 2.943 0.213 2.308", "Cl 0.471 -1.019 5.195", "O -1.021 -1.309 -3.022", "O -1.471 0.297 2.344", "O 1.690 0.376 -2.694", "H 1.762 -1.513 -0.771", "H -1.726 2.044 -2.023", "H -2.657 0.195 -0.330", "H -1.646 0.067 1.296", "H 0.626 -1.688 0.871", "H 1.945 -0.427 -3.177", "H 1.785 1.195 0.429", "H -1.294 -2.184 -2.696", "H -1.800 -0.948 -3.477", "H -0.404 -2.201 2.000", "H -1.821 1.190 2.499", "H 1.562 1.057 -3.376", "H 0.838 2.375 0.059"]}, "run_times": ["search by a learned potential (OrbMol-v2) plus a model of solvation (26 atoms): 675 s on 32 vCPUs (Intel Xeon).", "convergence of saddles, with the descents to their ends, by B3LYP-D4 in C-PCM water, in PySCF, 9 runs (26 atoms): 556 to 2,344 s each on 16 vCPUs (AMD EPYC, Intel Xeon).", "relaxation of the lowest candidates by B3LYP-D4 in C-PCM water, in PySCF, 8 runs (26 atoms): 392 to 893 s each on 16 vCPUs (AMD EPYC, Intel Xeon).", "search by a learned potential (OrbMol-v2) plus a model of solvation, 8 runs (11 to 26 atoms): 80 to 1,320 s each on 16 vCPUs (AMD EPYC, Intel Xeon).", "vibrations by B3LYP-D4 in C-PCM water, in PySCF, 9 runs (26 atoms): 702 to 1,309 s each on 32 vCPUs (AMD EPYC, Intel Xeon).", "def2-TZVPD single points in PySCF, in four functionals in SMD water, and in ωB97M-V also in C-PCM and a vacuum, 16 runs (26 atoms): 576 to 1,012 s each on 8 vCPUs (AMD EPYC, Intel Xeon).", "relaxation of the lowest candidates by B3LYP-D4 in C-PCM water, in PySCF (15 atoms): 337 s on 8 vCPUs (AMD EPYC).", "vibrations by B3LYP-D4 in C-PCM water, in PySCF (15 atoms): 298 s on 16 vCPUs (AMD EPYC).", "relaxation of the lowest candidates by B3LYP-D4 in C-PCM water, in PySCF, 4 runs (2 to 11 atoms): 16 to 324 s each on 4 vCPUs (AMD EPYC, Intel Xeon).", "vibrations by B3LYP-D4 in C-PCM water, in PySCF, 4 runs (2 to 11 atoms): 7 to 196 s each on 4 vCPUs (AMD EPYC).", "search by a learned potential (OrbMol-v2) plus a model of solvation, 3 runs (2 to 10 atoms): 9 to 211 s each on 4 vCPUs (AMD EPYC).", "def2-TZVPD single points in PySCF, in four functionals in SMD water, and in ωB97M-V also in C-PCM and a vacuum, 5 runs (2 to 15 atoms): 9 to 442 s each on 4 vCPUs (AMD EPYC)."]}